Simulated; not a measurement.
{"material": "amorphous Si₈₄Ba₆Al₅B₅ oxynitride with 41% N", "nominal_atomic_percent": {"Al": 1.95, "B": 1.95, "Ba": 2.34, "N": 25.04, "O": 36.03, "Si": 32.7}, "how_its_cells_were_made": "The learned potential PET-MAD-S 1.6 cooled 6 melts of about 102 atoms (starting temperature 4000 to 4300 K) at 110 to 120 K/ps, with its pressure corrected to DFT's, to 45% of their starting temperature, and then to 300 K in a few ps. VASP, in r²SCAN+rVV10 without spin, then relaxed each glass's atoms and volume at 0 K. Springs kept the hot anions from pairing. So fast a quench leaves more disorder than a real glass has, and the composition may really crystallise or unmix.", "caution": "Some of these results are doubtful; see the notes after them.", "cell": "Number 5 of 6. One cell's values scatter about the glass's.", "atoms_in_the_cell": {"Al": 2, "B": 2, "Ba": 3, "N": 26, "O": 38, "Si": 34}, "structure": {"method": "A learned potential's quench, last relaxed in r²SCAN+rVV10 by our DFT code.", "cubic_cell_side_angstrom": 11.287, "positions_angstrom": {"Al": [[3.24, 7.23, 2.63], [3.87, 1.23, 10.09]], "B": [[0.31, 10.77, 8.96], [1.2, 0.31, 4.53]], "Ba": [[10.43, 5.45, 0.76], [6.2, 4.41, 11.15], [0.36, 7.63, 4.67]], "N": [[6.94, 7.39, 3.55], [11.12, 2.81, 6.54], [2.67, 3.06, 6.53], [4.35, 3.11, 1.41], [2.1, 10.72, 4.77], [7.6, 7.14, 7.47], [10.52, 7.13, 7.5], [9.71, 2.74, 9.03], [4.69, 3.36, 4.27], [2.06, 6.83, 8.12], [6.68, 7.0, 10.17], [4.74, 0.1, 8.86], [8.96, 9.57, 7.75], [9.13, 0.84, 5.93], [7.19, 2.87, 5.62], [0.25, 1.29, 4.15], [0.62, 9.39, 8.59], [3.13, 5.35, 2.7], [1.86, 3.95, 4.48], [9.12, 4.71, 6.76], [2.85, 0.96, 0.24], [0.42, 0.44, 10.0], [6.15, 0.65, 5.38], [6.34, 10.13, 3.18], [6.06, 8.97, 8.16], [7.35, 9.33, 5.56]], "O": [[2.77, 2.12, 9.09], [3.39, 9.09, 9.02], [5.79, 5.12, 2.48], [7.07, 8.46, 1.2], [4.99, 2.53, 7.59], [1.36, 9.97, 0.33], [11.21, 4.83, 8.62], [7.21, 1.13, 7.88], [5.53, 2.13, 10.03], [10.8, 9.76, 6.21], [3.71, 5.44, 6.06], [0.37, 1.01, 1.35], [7.05, 0.28, 0.88], [7.78, 5.07, 4.31], [5.35, 9.37, 10.66], [3.48, 4.55, 8.58], [0.4, 5.85, 2.94], [7.95, 9.6, 10.51], [4.63, 0.43, 2.04], [4.69, 7.99, 2.14], [0.82, 5.3, 6.33], [1.95, 7.67, 1.51], [10.58, 0.2, 8.12], [10.62, 8.2, 1.02], [9.3, 10.49, 1.4], [9.05, 7.16, 5.35], [2.43, 8.87, 6.55], [4.62, 9.68, 5.3], [4.89, 6.6, 8.06], [8.19, 5.53, 1.7], [2.48, 1.61, 2.8], [9.07, 0.65, 10.5], [2.82, 8.14, 4.12], [0.25, 9.58, 2.67], [9.25, 8.79, 3.47], [6.61, 1.72, 3.06], [0.75, 3.48, 2.16], [9.54, 3.13, 4.46]], "Si": [[1.31, 0.31, 0.19], [8.09, 8.18, 4.49], [8.4, 3.99, 5.29], [1.55, 4.73, 3.03], [9.99, 9.28, 2.14], [3.46, 3.01, 8.0], [5.74, 1.43, 8.56], [7.47, 8.88, 7.24], [10.35, 1.96, 5.25], [6.21, 0.32, 2.27], [3.05, 9.4, 5.13], [2.17, 8.59, 8.13], [8.98, 6.42, 6.84], [9.7, 10.82, 6.82], [10.23, 3.71, 7.81], [0.92, 1.91, 2.6], [6.13, 8.52, 2.51], [7.22, 5.78, 2.95], [10.2, 1.27, 9.52], [6.06, 10.3, 4.88], [6.0, 2.22, 4.51], [0.57, 6.05, 7.76], [3.43, 3.97, 5.27], [7.46, 1.33, 6.28], [3.53, 5.88, 7.65], [0.91, 8.82, 1.33], [4.44, 4.19, 2.66], [4.9, 9.77, 9.14], [1.18, 3.69, 6.0], [10.54, 8.81, 7.65], [6.27, 7.26, 8.58], [8.31, 10.87, 0.15], [3.61, 1.62, 1.61], [6.74, 8.51, 10.9]]}}, "density": {"method": "The volume that VASP's r²SCAN+rVV10 gave after the learned potential's quench.", "known_error": "It was 4% from the measured density (root mean square) in 45 oxide glasses and dense films.", "g_per_cm3": 2.79}, "thermal_conductivity": {"method": "Calculated by the harmonic theory of Allen and Feldman, in r²SCAN+rVV10 without spin, by our plane-wave PAW DFT code. That relaxed the cell's atoms again at its volume, to 0.003 eV/Å, and found its force constants by perturbation theory, at 500 eV and Γ. They were interpolated to 4×4×4 wavevectors, with the long-ranged forces of the Born charges. A mode's diffusivity sums its couplings to the others by the heat flux, and we gave that sum's delta function a Gaussian's standard deviation of 1.5 meV, which is four spacings of the lower half of the modes. The modes have Bose–Einstein statistics, and the structure is frozen at every temperature. Anharmonicity, the long free paths of sound waves, any electrons' heat and a film's interfaces are left out.", "known_error": "It usually reads low, and it failed its check on films. For about 55 bulk oxide glasses at room temperature, it gave a median 0.8 of the measured value, and 0.65 to 1.1 for eight in ten. About a quarter of those were measured as diffusivities, which we multiplied by our own heat capacities. For 19 oxide and nitride films the median was 0.8 too, but that range was 0.5 to 1.6, and it predicted the changes between one laboratory's films no better than assuming none. In–Zn and In–Ga–Zn oxides read 0.45 to 0.75, and no oxide of Hf or Zr could be checked. Other temperatures are nearly unchecked, and the cold values can be much lower still, as Si₃N₄'s was at 100 K.", "at_300_k_w_per_m_k": 0.904, "along_x_y_and_z_at_300_k_w_per_m_k": [0.96, 1.0, 0.748], "by_temperature_w_per_m_k": {"100 K": 0.38, "150 K": 0.571, "200 K": 0.715, "250 K": 0.822, "300 K": 0.904, "400 K": 1.02, "500 K": 1.09, "600 K": 1.13}}, "dielectric_response": {"method": "Perturbation theory in r²SCAN+rVV10 by our DFT code, on a shifted 2×2×2 mesh, with the ions' part from the harmonic modes at Γ. One soft mode can dominate that part in a cell.", "known_error": "These weren't themselves checked against measurements. In 356 oxide cells both constants were a median 2% above those of a method in VASP, whose static constant erred by about 25% against measured oxides. That one was 1.6 to 1.8 times too high for five of nine films with much La or Zr, and only 0.4 to 0.6 of the four highest measured constants, those of Nb₂O₅, SrTa₂O₆, LaLuO₃ and a bismuth borate.", "electronic_dielectric_constant": 2.84, "static_dielectric_constant": 5.87, "mean_born_charges_e": {"Al": 2.7, "B": 1.73, "Ba": 2.66, "N": -2.13, "O": -1.81, "Si": 3.15}}, "notes_on_the_results": {"caution": ["In this cell, as last relaxed in r²SCAN+rVV10 by our DFT code, boron has only two neighbours within 2 Å at 1 of 2 sites. The learned potential's fast quench often leaves such atoms, which a real glass needn't have. In r²SCAN+rVV10, cells with them typically have a harmonic mode at 1,800 to 2,100 cm⁻¹, which cells without them lack."]}, "run_times": ["r²SCAN+rVV10 relaxation, perturbation theory with a field and Allen–Feldman sums in our DFT code (105 atoms): 448 s on 16 vCPUs (AMD EPYC)."]}